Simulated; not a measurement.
{"formula": "K2Zn5P4", "space_group": "Cmcm", "property": "spin–orbit splittings at the band edges", "method": {"name": "r²SCAN with spin–orbit coupling", "program": "dft", "known_error": "In our tests on 11 semiconductors with no atom heavier than tellurium, r²SCAN's split-off energies were typically 5% under the measured ones (in Carrier and Wei, arXiv:cond-mat/0403409), while its gaps are usually too narrow, and its spin splittings have had only one test against measurement (Sakano et al., arXiv:1205.3005)."}, "notes": ["The bands, and so the gap, were made self-consistent with spin–orbit coupling, with no atom moved.", "The crystal has an inversion, which with time reversal keeps every level twofold, so no band's spins are split.", "Coordinates of k are in the reciprocal axes of the conventional cell.", "The remaining notes are on the crystal's structure and ground state.", "The gap in r²SCAN is typically 20 to 30% too narrow, by our tests."], "values": {"r²SCAN_gap_without_the_coupling_eV": 1.13, "r²SCAN_gap_with_the_coupling_eV": 1.12, "valence_top_at": "near k = (0, 0, 0.25)", "conduction_bottom_at": "near k = (1, 0.29, 0)", "valence_spin_splitting_meV": 0, "valence_spin_splitting_coefficient_α_eV_Å": 0, "conduction_spin_splitting_meV": 0, "conduction_spin_splitting_coefficient_α_eV_Å": 0}, "structure": {"cell": {"a": 11.178, "b": 6.822, "c": 11.243}, "sites": [["K", "8e", 0.2135, 0, 0], ["Zn", "4c", 0, 0.012, 0.25], ["Zn", "8f", 0, 0.3431, 0.6065], ["Zn", "8g", 0.1461, 0.3857, 0.25], ["P", "8f", 0, 0.2807, 0.0998], ["P", "8g", 0.1565, 0.7587, 0.25]], "relaxed_in": "r²SCAN", "starting_structure": "a guess, made by putting other elements into another crystal's structure, and relaxing or resizing it with learned potentials"}, "ground_state": {"method": "r²SCAN", "program": "dft", "energy_above_hull_meV_per_atom": 0, "magnetic_order": "none"}, "notes_on_the_results": {"notes": ["Without the coupling, neither edge is a threefold level that lies clear of the other bands, so no split-off energy is given."]}, "run_times": {"this_property": ["r²SCAN+SOC single point with band energies (22 atoms, 24 k-points, with a search for the band edges over many further k-points): 47 s on 16 vCPUs (Intel Xeon)."]}}